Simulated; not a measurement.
{"title": "Co-reactant's ligand exchange, on hydroxylated α-Al₂O₃(0001), with 15.3 bridging OH per nm²: first TiCl₄ binds at O–H and loses Cl as HCl; and in this step H₂O replaces the grafted group's Cl with OH, releasing HCl", "sort": "co-reactant's ligand exchange", "process": "Steps of this sort occur in a co-reactant's half-cycle of atomic layer deposition. These molecules and this surface are one of many combinations that were calculated for comparison, and need not be a working process.", "equation": "O–TiCl₃* + H₂O → O–TiCl₂(OH)* + HCl", "notation": "A star marks what is bound to the surface. The atoms before a grafted atom count the surface's hydrogens that its ligands have taken, and it may be bonded to more.", "surface": "hydroxylated α-Al₂O₃(0001), with 15.3 bridging OH per nm², carrying the product of O–H* + TiCl₄ → O–TiCl₃* + HCl. Its Ti atom is bonded to one O and two OH of the face's own", "molecules": ["TiCl₄, titanium tetrachloride", "H₂O, water", "HCl, hydrogen chloride"], "series": [{"series": "on several surfaces: first TiCl₄ binds at X–H and loses Cl as HCl; and in this step H₂O replaces the grafted group's Cl with OH, releasing HCl", "what_changes": "the surface", "here": "hydroxylated α-Al₂O₃(0001), with 15.3 bridging OH per nm²"}, {"series": "on hydroxylated α-Al₂O₃(0001), with 15.3 bridging OH per nm²: first MCl₄ binds at O–H and loses Cl as HCl; and in this step H₂O replaces the grafted group's Cl with OH, releasing HCl", "what_changes": "the central atom M", "here": "Ti"}, {"series": "on hydroxylated α-Al₂O₃(0001), with 15.3 bridging OH per nm²: first TiL₄ binds at O–H and loses L as HL; and in this step H₂O replaces the grafted group's L with OH, releasing HL", "what_changes": "the ligand L", "here": "Cl"}], "method": {"slab": "The slab was cut from the bulk crystal, with 4 Al–O₃–Al layers, of which the lowest is held. Each outer Al was replaced by three H. Its back is bare and relaxed. The cell has r²SCAN+rVV10's own lattice constants. For this record DFT relaxed all but the 35 held atoms of the slab's 157 (Al₄₉TiH₂₀O₈₄Cl₃), in a periodic cell of 12.58 by 12.58 Å at 120° (1.37 nm²) that is 25 Å high. Any DFT that went into making the slab beforehand, as for its lattice constants, was done in our DFT code, another plane-wave PAW code.", "dft": "Plane-wave PAW DFT in VASP 6.6.1, with a cutoff of 500 eV, the Γ point alone, Gaussian smearing of 0.01 eV and a dipole correction. Each gas is one molecule in a box, at the same cutoff. The PAW datasets are VASP's Al, Cl_h, H_GW, O_GW_new and Ti_sv_GW, whose projectors are applied in real space on slabs. Structures were converged on r²SCAN+rVV10's own forces, to 0.03 eV/Å unless a doubt says otherwise, by our optimiser, in which a learned potential only chooses the next point. Each energy is then a single point from a fresh start, with its total moment held at a whole number. Where a closed shell on a slab had orbitals that polarise easily, or a narrow gap, a start with opposed moments was tried too, and a triplet if that won, if the gap was narrow or, in r²SCAN+rVV10, if one atom had filled and empty levels close together. A molecule with a small gap was tried at other total moments. Other methods began from r²SCAN+rVV10's moments, and on a slab kept an open shell's total. The lowest state is given, and that search can miss a lower one. The values in HSE06-D3(BJ), rev-vdW-DF2 and RPBE are such single points on r²SCAN+rVV10's structures, and not those methods' own minima or saddles. RPBE has no dispersion term, so can put a state that dispersion binds, as it does a large adsorbed molecule, far too high. Short launches in RPBE start each run, seed its spins, and print the charges of r²SCAN+rVV10's orbitals, which they then hold still. Their energies and forces, of which VASP can warn, aren't used.", "search": "Paths were searched with the potential PET-MAD (PET-MAD-S 1.6, learned from r²SCAN without spin), with D3(BJ) added. From 12 choices of reacting atoms it relaxed 224 poses with the bonds half made, tried to climb from 34 of them to saddles, and drove the bonds from 20 other starts, and found 16 paths, repeats included. The choices were of these sorts: at the grafted Ti, with the molecule's hydrogen going straight to the Cl; at the grafted Ti, with the molecule's proton passed on by an OH bonded to two Al; at the grafted Ti, with the molecule's proton passed on by an OH bonded to two Al and one Ti. A second learned potential made 185 further searches for saddles and relaxed 200 poses of the adsorbed gas. 7 of the lowest paths were then tried in DFT. The record gives one that runs downhill from the gas if there is one, and otherwise the lowest, preferring those without side reactions. Each saddle has a negative curvature in DFT, and was followed down on both sides. A lower path, or another reaction altogether, may exist. Any barrier between the gas and the path's start wasn't searched for in DFT.", "zero_point_terms": "They are harmonic, from the vibrations of 12 atoms at and around the reacting bonds, with all the others held. Each is for r²SCAN+rVV10's own states, and needn't suit a method whose value is between others. DFT's are from central differences of 0.03 Å, which soften the turning of an X–H, so that a free H₂'s or HF's reads up to about 200i cm⁻¹. "}, "known_errors": ["This sort of step missed our check against measurements. Against 4 measured apparent activation energies, of silanes with silica's OH and of water with Al–CH₃, with zero-point terms added, r²SCAN+rVV10 was off by 0.27 eV on average (31% of their mean size), and too low in 2. On the same structures the error was 0.26 eV (30%) in HSE06-D3(BJ), 0.28 eV (33%) in rev-vdW-DF2, 0.48 eV (56%) in RPBE. Of 5 differences over 0.3 eV between those cases, r²SCAN+rVV10 had the right sign in 3, and was off by 0.45 eV (55%) on average. One reference was measured in supercritical CO₂, and one is our slope through two measured rates. No barrier of a metal precursor, or on a nitride, was checked. As a rough test of energies, one molecule's ligand exchanges in r²SCAN+rVV10 released this share of a whole cycle's measured heat, which includes the film's condensation: 72% for Al₂O₃. These checks, and any counts of repeated searches, are from calculations in our DFT code, another code. On our DFT code's structures for 81 cases, VASP's barriers and energies differed from that code's by a mean 0.016 eV in r²SCAN+rVV10 (1.4% of their mean size), by 0.009 eV or less in HSE06-D3(BJ) and RPBE (under 1%), and by 0.031 eV in rev-vdW-DF2 (3%). In the 38 quickest of 64 cases that were repeated whole, r²SCAN+rVV10's values differed by a median 0.013 eV (1%). But three of those searches ended with another path or site, and had values up to fourfold, or 1.5 eV, apart.", "In 97 random steps of this kind, searched with one potential, a second search with twice the tries found a path more than 0.1 eV lower, or one with no barrier, in 16, where barriers averaged 0.9 eV. Three slower ones hadn't ended, and neither search can find a mechanism that wasn't among its routes.", "In our DFT code, a finer k-mesh moved barriers and reaction energies by under 0.01 eV on average (under 1%), and by 0.17 eV at most.", "Energies are electronic ones, extrapolated to no smearing, with no zero-point, thermal or entropy terms and no spin–orbit coupling. They hold for this slab and coverage, and the slab's size wasn't varied for this case."], "reacting_bonds": {"site_and_mechanism": "at the grafted Ti, with the molecule's hydrogen going straight to the Cl", "bonds_to_form": ["H159–Cl157", "Ti154–O158"], "bonds_to_break": ["O158–H159"], "bonds_free_to_break_or_stay": ["Ti154–Cl157"]}, "outcome": "Two saddles were found on the path. The path's largest rise is from the adsorbed complex to the products apart.", "values": [{"quantity": "barrier", "definition": "The energy of saddle 1 less that of the adsorbed complex. It's the path's largest rise from a minimum to a later saddle. The path itself starts 0.05 eV above the latter, and no barrier between those two was calculated.", "eV": {"r²SCAN+rVV10": 0.85, "HSE06-D3(BJ)": 0.9, "rev-vdW-DF2": 0.83, "RPBE": 0.87}, "agreement": "The slab's 3 methods with dispersion span 0.07 eV, or 8% of r²SCAN+rVV10's value.", "zero_point_term_to_add_eV": {"r²SCAN+rVV10": -0.01}}, {"quantity": "saddle's energy from the gas", "definition": "The energy of saddle 1 less that of the reactants apart. It's negative where the saddle lies below the gas's level.", "eV": {"r²SCAN+rVV10": 0.05, "HSE06-D3(BJ)": 0.15, "rev-vdW-DF2": 0.08, "RPBE": 0.54}, "agreement": "The slab's 3 methods with dispersion agree on the sign, and span 0.10 eV. RPBE, without dispersion, has the same sign as r²SCAN+rVV10.", "zero_point_term_to_add_eV": {"r²SCAN+rVV10": 0.08}}, {"quantity": "reverse barrier", "definition": "The energy of saddle 1 less that of the path's end. It's the largest such rise on the way back from the path's end.", "eV": {"r²SCAN+rVV10": 0.43, "HSE06-D3(BJ)": 0.47, "rev-vdW-DF2": 0.44, "RPBE": 0.58}, "agreement": "The slab's 3 methods with dispersion span 0.04 eV, or 9% of r²SCAN+rVV10's value.", "zero_point_term_to_add_eV": {"r²SCAN+rVV10": 0.11}}, {"quantity": "largest rise", "definition": "Each method's own largest rise from one state to a later one, between the reactants and the products, among the states that it calculated. In r²SCAN+rVV10 it's from the adsorbed complex to the products apart.", "eV": {"r²SCAN+rVV10": 1.02, "HSE06-D3(BJ)": 1.04, "rev-vdW-DF2": 0.98, "RPBE": 0.87}, "agreement": "The slab's 3 methods with dispersion span 0.06 eV, or 6% of r²SCAN+rVV10's value.", "zero_point_term_to_add_eV": {"r²SCAN+rVV10": -0.16}}, {"quantity": "adsorption energy", "definition": "The energy of the adsorbed complex less that of the reactants apart. It's negative where the gas binds, before it reacts. Only places near the reacting sites were searched.", "eV": {"r²SCAN+rVV10": -0.8, "HSE06-D3(BJ)": -0.75, "rev-vdW-DF2": -0.75, "RPBE": -0.34}, "agreement": "The slab's 3 methods with dispersion agree on the sign, and span 0.05 eV, or 6% of r²SCAN+rVV10's value. RPBE, without dispersion, has the same sign as r²SCAN+rVV10.", "zero_point_term_to_add_eV": {"r²SCAN+rVV10": 0.09}}, {"quantity": "reaction energy", "definition": "The energy of the products apart less that of the reactants apart. It's negative where the step releases energy. The surface after was relaxed from this path's end, and may not be in its lowest form.", "eV": {"r²SCAN+rVV10": 0.22, "HSE06-D3(BJ)": 0.29, "rev-vdW-DF2": 0.23, "RPBE": 0.15}, "agreement": "The slab's 3 methods with dispersion agree on the sign, and span 0.07 eV, or 32% of r²SCAN+rVV10's value. RPBE, without dispersion, has the same sign as r²SCAN+rVV10.", "zero_point_term_to_add_eV": {"r²SCAN+rVV10": -0.07}}, {"quantity": "reaction energy before anything leaves", "definition": "The energy of the path's end less that of the reactants apart.", "eV": {"r²SCAN+rVV10": -0.39, "HSE06-D3(BJ)": -0.32, "rev-vdW-DF2": -0.35, "RPBE": -0.05}, "agreement": "The slab's 3 methods with dispersion agree on the sign, and span 0.07 eV, or 18% of r²SCAN+rVV10's value. RPBE, without dispersion, has the same sign as r²SCAN+rVV10.", "zero_point_term_to_add_eV": {"r²SCAN+rVV10": -0.03}}, {"quantity": "desorption energy of what leaves", "definition": "The energy of the products apart less that of the path's end. It includes the surface's relaxation afterwards, and no barrier to it was searched for.", "eV": {"r²SCAN+rVV10": 0.61, "HSE06-D3(BJ)": 0.61, "rev-vdW-DF2": 0.58, "RPBE": 0.2}, "agreement": "The slab's 3 methods with dispersion agree on the sign, and span 0.03 eV, or 5% of r²SCAN+rVV10's value. RPBE, without dispersion, has the same sign as r²SCAN+rVV10.", "zero_point_term_to_add_eV": {"r²SCAN+rVV10": -0.03}}], "rate_constants": {"about": "log₁₀ of rates in s⁻¹ over one saddle at one site, by harmonic transition-state theory. Each takes its method's energies, and r²SCAN+rVV10's quantum vibrations of the atoms that the zero-point terms cover, with those under 50 cm⁻¹ raised to that. The spread is that of the methods with dispersion. It isn't the whole error, since tunnelling, other paths, anharmonic motion and the other atoms' entropy are left out. None is given where a barrier is too low for the theory, or from a molecule that the method binds by under 3kT. They haven't been checked against measurements, and aren't rates of growth or etching.", "tables": [{"of": "From the gas over saddle 1. It's for a free site and an ideal gas at 1 Torr, and holds while adsorbed molecules mostly desorb again. None is given where they would mostly fill the site. The products lie above this saddle, so the whole step can be far slower.", "rates": [{"celsius": 100, "log10_per_second": {"r²SCAN+rVV10": 0.4, "HSE06-D3(BJ)": -1.0, "rev-vdW-DF2": -0.1, "RPBE": -6.2}, "spread_in_decades": 1.4}, {"celsius": 200, "log10_per_second": {"r²SCAN+rVV10": 0.7, "HSE06-D3(BJ)": -0.4, "rev-vdW-DF2": 0.3, "RPBE": -4.5}, "spread_in_decades": 1.1}, {"celsius": 300, "log10_per_second": {"r²SCAN+rVV10": 0.9, "HSE06-D3(BJ)": 0.0, "rev-vdW-DF2": 0.6, "RPBE": -3.4}, "spread_in_decades": 0.9}, {"celsius": 400, "log10_per_second": {"r²SCAN+rVV10": 1.0, "HSE06-D3(BJ)": 0.2, "rev-vdW-DF2": 0.8, "RPBE": -2.6}, "spread_in_decades": 0.8}]}, {"of": "From the adsorbed complex over saddle 1. The molecule can desorb instead, so this doesn't rank gases by how readily they react. The products lie above this saddle, so the whole step can be far slower.", "rates": [{"celsius": 100, "log10_per_second": {"r²SCAN+rVV10": 0.7, "HSE06-D3(BJ)": 0.0, "rev-vdW-DF2": 0.9, "RPBE": 0.4}, "spread_in_decades": 0.9}, {"celsius": 200, "log10_per_second": {"r²SCAN+rVV10": 3.1, "HSE06-D3(BJ)": 2.5, "rev-vdW-DF2": 3.2, "RPBE": 2.8}, "spread_in_decades": 0.7}, {"celsius": 300, "log10_per_second": {"r²SCAN+rVV10": 4.6, "HSE06-D3(BJ)": 4.1, "rev-vdW-DF2": 4.7, "RPBE": 4.4}, "spread_in_decades": 0.6}, {"celsius": 400, "log10_per_second": {"r²SCAN+rVV10": 5.7, "HSE06-D3(BJ)": 5.2, "rev-vdW-DF2": 5.8, "RPBE": 5.5}, "spread_in_decades": 0.6}]}, {"of": "Backwards from the path's end over saddle 1. The molecule can desorb instead, so this doesn't rank gases by how readily they react.", "rates": [{"celsius": 100, "log10_per_second": {"r²SCAN+rVV10": 4.5, "HSE06-D3(BJ)": 4.0, "rev-vdW-DF2": 4.4, "RPBE": 2.4}, "spread_in_decades": 0.5}, {"celsius": 200, "log10_per_second": {"r²SCAN+rVV10": 6.0, "HSE06-D3(BJ)": 5.6, "rev-vdW-DF2": 6.0, "RPBE": 4.4}, "spread_in_decades": 0.4}, {"celsius": 300, "log10_per_second": {"r²SCAN+rVV10": 7.0, "HSE06-D3(BJ)": 6.7, "rev-vdW-DF2": 6.9, "RPBE": 5.6}, "spread_in_decades": 0.3}, {"celsius": 400, "log10_per_second": {"r²SCAN+rVV10": 7.6, "HSE06-D3(BJ)": 7.4, "rev-vdW-DF2": 7.6, "RPBE": null}, "spread_in_decades": 0.2}]}]}, "notes": ["Where two minima follow each other on the path, the saddle between them wasn't located. They can differ in conformation or in bonding.", "A separate search over sites and conformers found no product of this equation alone that lies more than 0.05 eV below this path's.", "HSE06-D3(BJ)'s exact exchange is on VASP's coarser grid (PRECFOCK = Fast). "], "states": {"about": "All of these are r²SCAN+rVV10's, unless a key names another method. An atom's number is its place in the cell, and a bonded neighbour is any atom within about 1.3 times the sum of the covalent radii, which at a saddle can be a mere contact. Energies count from the surface before the step, with any arriving gas far away. An imaginary wavenumber is from DFT's curvature along a direction that the optimiser's model gave, so its size is roughly a lower limit. Stiff vibrations are the harmonic ones above 1300 cm⁻¹, of the atoms around the reacting bonds alone. A slab's gap and edges are those of the whole thin slab at its k-points, surface states and underside included, so they aren't the material's own. Where a molecule has no bound empty level, its LUMO is a state of its box. The dipole is the whole cell's, and is positive where its positive end is on top. Bader's charges are from VASP's smooth valence density, in basins that critic2 found, and in tests lay up to 0.23 e from those of our DFT code (about 6% of Si's, and 10% of H's). ", "in_order": [{"state": "the surface before the step", "is": "a minimum", "lengths_Å": {"Ti154–Cl157": 2.27}, "stiff_vibrations_per_cm": [3410, 3444], "bonded_neighbours_Å": {"Ti154": "O121 1.82, O128 2.12, O114 2.20, Cl157 2.27, Cl156 2.30, Cl155 2.34", "Cl157": "Ti154 2.27"}, "bader_charges_e": {"Ti154": 2.2, "Cl157": -0.6}, "gap_eV": {"r²SCAN+rVV10": 2.88, "HSE06-D3(BJ)": 4.16}, "band_edges_from_the_vacuum_eV": {"r²SCAN+rVV10": {"highest_filled": -7.06, "lowest_empty": -4.18}, "HSE06-D3(BJ)": {"highest_filled": -7.84, "lowest_empty": -3.68}}, "dipole_e_Å": -0.28}, {"state": "the arriving gas", "is": "a molecule of H₂O", "lengths_Å": {"O158–H159": 0.96}, "stiff_vibrations_per_cm": [1629, 3778, 3882], "bonded_neighbours_Å": {"O158": "H159 0.96, H160 0.96", "H159": "O158 0.96"}, "bader_charges_e": {"O158": -1.25, "H159": 0.62}, "homo_lumo_gap_eV": {"r²SCAN+rVV10": 7.19, "HSE06-D3(BJ)": 7.95}}, {"state": "the adsorbed complex", "is": "a minimum off the path, the lowest that was found with the gas whole, which may lie at another site", "energy_eV": -0.8, "lengths_Å": {"O158–H159": 0.98, "H159–O129": 1.78, "O158–H141": 1.82}, "stiff_vibrations_per_cm": [1614, 3397, 3405, 3413, 3795], "bonded_neighbours_Å": {"O129": "H151 0.98, Al110 1.81, Al101 1.94", "H141": "O122 0.98", "O158": "H160 0.96, H159 0.98", "H159": "O158 0.98"}, "bader_charges_e": {"O129": -1.52, "H141": 0.68, "O158": -1.32, "H159": 0.66, "sum over the atoms from the gas": -0.01}, "gap_eV": {"r²SCAN+rVV10": 2.82, "HSE06-D3(BJ)": 4.11}, "dipole_e_Å": -0.29}, {"state": "the path's start", "is": "a minimum", "energy_eV": -0.75, "lengths_Å": {"H159–Cl157": 3.23, "Ti154–O158": 4.34, "O158–H159": 0.99, "Ti154–Cl157": 2.29}}, {"state": "saddle 1", "is": "a saddle", "energy_eV": 0.05, "lengths_Å": {"H159–Cl157": 1.9, "Ti154–O158": 2.1, "O158–H159": 1.01, "Ti154–Cl157": 3.07}, "angles_deg": {"O158–H159–Cl157": 143, "Ti154–Cl157–H159": 54, "H159–O158–Ti154": 101, "Cl157–Ti154–O158": 61}, "stiff_vibrations_per_cm": [1494, 2930, 3375, 3415, 3726], "bonded_neighbours_Å": {"Ti154": "O121 1.80, O128 2.09, O158 2.10, O114 2.13, Cl155 2.33, Cl156 2.41", "Cl157": "none", "O158": "H160 0.97, H159 1.01, Ti154 2.10", "H159": "O158 1.01"}, "bader_charges_e": {"Ti154": 2.24, "Cl157": -0.72, "O158": -1.29, "H159": 0.67}, "gap_eV": {"r²SCAN+rVV10": 2.72, "HSE06-D3(BJ)": 3.77}, "dipole_e_Å": -0.12}, {"state": "intermediate 1", "is": "a minimum", "energy_eV": -0.3, "lengths_Å": {"H159–Cl157": 1.69, "Ti154–O158": 2.0, "O158–H159": 1.09, "Ti154–Cl157": 4.2}}, {"state": "intermediate 2", "is": "a minimum", "energy_eV": -0.29, "lengths_Å": {"H159–Cl157": 1.69, "Ti154–O158": 2.02, "O158–H159": 1.1, "Ti154–Cl157": 4.14}}, {"state": "saddle 2", "is": "a saddle", "energy_eV": -0.18, "lengths_Å": {"H159–Cl157": 1.3, "Ti154–O158": 1.86, "O158–H159": 2.1, "Ti154–Cl157": 4.32}, "angles_deg": {"O158–H159–Cl157": 151, "Ti154–Cl157–H159": 12, "H159–O158–Ti154": 101, "Cl157–Ti154–O158": 46}, "imaginary_wavenumber_per_cm": 260, "stiff_vibrations_per_cm": [2671, 3387, 3445, 3789], "bonded_neighbours_Å": {"Ti154": "O121 1.82, O158 1.86, O128 2.10, O114 2.22, Cl156 2.31, Cl155 2.37", "Cl157": "H159 1.30", "O158": "H160 0.97, Ti154 1.86", "H159": "Cl157 1.30"}, "bader_charges_e": {"Ti154": 2.26, "Cl157": -0.38, "O158": -1.22, "H159": 0.38}, "gap_eV": {"r²SCAN+rVV10": 2.98, "HSE06-D3(BJ)": 4.33}, "dipole_e_Å": -0.02}, {"state": "the path's end", "is": "a minimum", "energy_eV": -0.39, "lengths_Å": {"H159–Cl157": 1.35, "Ti154–O158": 1.82, "O158–H159": 3.04, "Ti154–Cl157": 4.39}, "stiff_vibrations_per_cm": [2045, 3383, 3452, 3783], "bonded_neighbours_Å": {"Ti154": "O121 1.79, O158 1.82, O128 2.10, O114 2.22, Cl156 2.31, Cl155 2.46", "Cl157": "H159 1.35", "O158": "H160 0.97, Ti154 1.82", "H159": "Cl157 1.35"}, "bader_charges_e": {"Ti154": 2.25, "Cl157": -0.46, "O158": -1.19, "H159": 0.4}, "gap_eV": {"r²SCAN+rVV10": 3.22, "HSE06-D3(BJ)": 4.54}, "dipole_e_Å": -0.11}, {"state": "the surface after the step", "is": "a minimum", "lengths_Å": {"Ti154–O158": 1.83}, "stiff_vibrations_per_cm": [3417, 3470, 3782], "bonded_neighbours_Å": {"Ti154": "O121 1.82, O158 1.83, O128 2.11, O114 2.25, Cl156 2.32, Cl155 2.37", "O158": "H160 0.97, Ti154 1.83"}, "bader_charges_e": {"Ti154": 2.25, "O158": -1.19}, "gap_eV": {"r²SCAN+rVV10": 3.34, "HSE06-D3(BJ)": 4.63}, "band_edges_from_the_vacuum_eV": {"r²SCAN+rVV10": {"highest_filled": -6.68, "lowest_empty": -3.34}, "HSE06-D3(BJ)": {"highest_filled": -7.46, "lowest_empty": -2.82}}, "dipole_e_Å": 0.01}, {"state": "the leaving gas", "is": "a molecule of HCl", "lengths_Å": {"H159–Cl157": 1.28}, "stiff_vibrations_per_cm": [2977], "bonded_neighbours_Å": {"Cl157": "H159 1.28", "H159": "Cl157 1.28"}, "bader_charges_e": {"Cl157": -0.3, "H159": 0.3}, "homo_lumo_gap_eV": {"r²SCAN+rVV10": 7.79, "HSE06-D3(BJ)": 8.3}}]}, "structures": {"about": "Positions in Å of the reacting groups and the atoms that hold them, with the vacuum along +z. The slab is periodic in its plane, so two bonded atoms may be printed a cell apart. The minima and saddles are r²SCAN+rVV10's.", "the path's start": "O114 1.55 6.65 12.63; O121 0.68 4.35 12.66; O128 3.12 4.68 12.63; Ti154 1.61 5.00 14.08; Cl155 3.30 6.16 15.22; Cl156 -0.10 5.91 15.30; Cl157 1.84 3.10 15.33; O158 -1.54 2.14 14.92; H159 -0.91 1.79 14.25; H160 -1.00 2.51 15.62", "saddle 1": "O114 1.56 6.66 12.62; O121 0.69 4.37 12.70; O128 3.11 4.72 12.61; Ti154 1.65 5.09 14.05; Cl155 3.30 6.21 15.24; Cl156 0.03 6.49 15.17; Cl157 3.33 2.82 15.25; O158 0.75 3.81 15.46; H159 1.55 3.24 15.73; H160 0.42 4.32 16.21", "saddle 2": "O114 1.54 6.65 12.61; O121 0.69 4.33 12.63; O128 3.15 4.69 12.62; Ti154 1.63 4.96 14.05; Cl155 3.15 6.32 15.26; Cl156 -0.18 5.56 15.36; Cl157 5.33 3.45 15.69; O158 2.11 3.43 14.98; H159 4.12 3.85 15.44; H160 1.91 3.40 15.93", "the path's end": "O114 1.56 6.64 12.63; O121 0.67 4.31 12.64; O128 3.14 4.70 12.60; Ti154 1.62 4.93 14.04; Cl155 3.31 6.19 15.31; Cl156 -0.08 5.81 15.33; Cl157 5.56 3.84 15.63; O158 2.00 3.40 14.96; H159 4.64 4.82 15.51; H160 2.45 3.45 15.81"}, "run_times": ["search for the lowest product with the learned potential PET-MAD and D3(BJ), 2 runs (159 to 160 atoms): 529 to 933 s each on 16 vCPUs (AMD EPYC).", "first guesses at the step's saddles with the learned potential PET-MAD and D3(BJ), 2 runs (159 to 160 atoms): 554 to 811 s each on 16 vCPUs (AMD EPYC).", "relaxations with a learned potential, and not DFT, 3 runs (157 to 160 atoms): 30 to 58 s each on one shared H100.", "checks of the proposed structures with the learned potential PET-MAD and D3(BJ), 3 runs (159 to 160 atoms): 43 to 308 s each on 8 vCPUs (AMD EPYC, Intel Xeon).", "r²SCAN+rVV10 relaxation in VASP, with the learned potential PET-MAD choosing the steps (154 atoms): 700 s on 16 vCPUs (AMD EPYC).", "r²SCAN+rVV10 single point in VASP, after a rough start in RPBE, 21 runs (154 to 160 atoms): 283 to 2,094 s each on 32 vCPUs (AMD EPYC, Intel Xeon).", "r²SCAN+rVV10 relaxation of a molecule in VASP, with the learned potential PET-MAD choosing the steps, 3 runs (2 to 5 atoms): 82 to 191 s each on 8 vCPUs (AMD EPYC, Intel Xeon).", "r²SCAN+rVV10 single point of a molecule in VASP, after a rough start in RPBE, 3 runs (2 to 5 atoms): 77 to 210 s each on 8 vCPUs (AMD EPYC, Intel Xeon).", "r²SCAN+rVV10 relaxation in VASP, with the learned potential PET-MAD choosing the steps, 14 runs (157 to 160 atoms): 414 to 736 s each on 32 vCPUs (AMD EPYC, Intel Xeon).", "relaxations with the learned potential PET-MAD and D3(BJ), 2 runs (157 to 158 atoms): 209 to 263 s each on 16 vCPUs (AMD EPYC).", "search for the step's paths with the learned potential PET-MAD and D3(BJ) (160 atoms): 9,378 s on 16 vCPUs (AMD EPYC).", "searches for saddles and their ends with a learned potential, and not DFT, 3 runs (160 atoms): 22 to 605 s each on one shared H100.", "turning groups about their bonds, with no energies: 3 s on 4 vCPUs (AMD EPYC).", "r²SCAN+rVV10 search for saddles and their ends in VASP, with the learned potential PET-MAD choosing the steps (160 atoms): 26,829 s on 32 vCPUs (Intel Xeon).", "rev-vdW-DF2 single point of a molecule in VASP, after a rough start in RPBE, 2 runs (2 to 3 atoms): 31 to 66 s each on 8 vCPUs (AMD EPYC).", "RPBE single point of a molecule in VASP, after a rough start in RPBE, 2 runs (2 to 3 atoms): 17 to 37 s each on 8 vCPUs (AMD EPYC).", "HSE06-D3(BJ) single point of a molecule in VASP, after a rough start in RPBE, 2 runs (2 to 3 atoms): 25 to 40 s each on 8 vCPUs (AMD EPYC).", "rev-vdW-DF2 single point in VASP, after a rough start in RPBE, 6 runs (157 to 160 atoms): 309 to 798 s each on 16 vCPUs (AMD EPYC, Intel Xeon).", "RPBE single point in VASP, after a rough start in RPBE, 6 runs (157 to 160 atoms): 260 to 580 s each on 16 vCPUs (AMD EPYC).", "HSE06-D3(BJ) single point in VASP, after a rough start in RPBE, 6 runs (157 to 160 atoms): 754 to 1,565 s each on 32 vCPUs (AMD EPYC, Intel Xeon).", "r²SCAN+rVV10 force constants by finite differences in VASP, 6 runs (157 to 160 atoms): 5,215 to 13,799 s each on 32 vCPUs (AMD EPYC, Intel Xeon).", "r²SCAN+rVV10 force constants by finite differences in VASP, 2 runs (2 to 3 atoms): 363 to 489 s each on 8 vCPUs (AMD EPYC)."]}